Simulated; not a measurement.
{"material": "Im-3m W(110) on Pnma SrNbO₃(101)", "family": "joints between two conductors", "design": {"substrate": "SrNbO3", "film": "W", "fit": 1}, "method": "One abrupt interface between two stoichiometric slabs in vacuum, at 0 K, with the film strained to the substrate. Indices are on the axes of each space group's standard setting. Each crystal was relaxed beforehand in r²SCAN+rVV10 in VASP. The learned potential PET-MAD ranked its faces and endings, and with D3 chose the arrangement, and but for magnetic metals and some other magnets set the film's thinning and inner displacements and each slab's far face, which DFT holds as they are. r²SCAN+rVV10 in our DFT code (PAW, 480 eV, dipole correction) relaxed up to 6 Å on each side of the interface, and the same atoms of each slab alone, for up to three pairs of endings. The values are those of the pair with the highest work of separation less the cost of its two cuts, which is the potential's less what the bare slabs gain in DFT.", "check_against_measurements": {"summary": "The works were compared with published values for 30 pairs. The 6 pairs of solid elements, whose values rest on estimated surface energies, were 0.27 J/m² off (root mean square), but the 24 of a metal on a carbide, nitride or boride, mostly measured as liquid drops and then raised by 28% (the median by which the solid metals' calculated surface energies exceed their liquids' measured surface tensions), were 1.3 J/m² too high on average, and their differences hardly beat predicting none (1.15 against 1.26 J/m²). The work functions of 41 faces, nearly all of elements, were 0.31 eV off, and 0.11 eV too low on average. Works between other compounds, and the distance, are unchecked. About a fifth of the library was added after this comparison: most of its magnets, ordered alloys and semimetals, every crystal of over 24 atoms, and those with Pr, Nd or a noble gas.", "properties": {"work of separation": {"bar": "missed, with an error in a change of 1.18 J/m², against a bar of 0.45 and 1.44 for predicting no change", "least_change_taken_as_resolved": "1.45 J/m²"}, "contact potential": {"bar": "missed, with an error in a change of 0.41 eV, against a bar of 0.30 and 0.82 for predicting no change", "least_change_taken_as_resolved": "0.45 eV"}}}, "warnings": ["SrNbO₃ is taken to have no magnetic order, and so has no spin here, whether or not r²SCAN would give it a moment.", "Nothing tests how far the two crystals would react in time, or whether this interface could be grown. Other faces, endings or oxygen contents can give very different values."], "substrate": {"formula": "SrNbO3", "space_group": "Pnma", "lattice_lengths_A": [5.676, 8.051, 5.684], "face": "(101)", "cells_in_the_ending": 1, "outer_planes_before_relaxing": "Nb₄O₄, O₄ at 0.4 Å, Sr₄O₄ at 2.2 Å", "on_the_relaxed_bare_face": "each element's outermost atom lies at a depth of 0.0 Å for O, 0.1 Å for Nb and 1.9 Å for Sr", "bare_work_function_eV": 2.11}, "film": {"formula": "W", "space_group": "Im-3m", "lattice_lengths_A": [3.159, 3.159, 3.159], "face": "(110)", "cells_in_the_ending": 1, "outer_planes_before_relaxing": "W, W at 2.2 Å", "note": "The lattice lengths are the unstrained crystal's, and the bare levels the strained film's.", "bare_work_function_eV": 4.94}, "fit": "9 cells of W(110) on 1 of SrNbO₃(101), with [1-12] along [10-1], in 64.7 Å² and 114 atoms; the film is strained by +3.8% and −1.9% in the plane and −0.6% along its normal", "values": {"work_of_separation_J_per_m2": 2.95, "shortest_distance_across_A": 2.12, "contact_potential_eV": 2.83}, "standard_errors": {}, "definitions": {"work_of_separation_J_per_m2": "The energy to part the interface into two relaxed slabs, with the film still strained.", "shortest_distance_across_A": "The shortest distance between an atom of the substrate and one of the film.", "contact_potential_eV": "The film's work function less the substrate's, on the bare faces that join."}, "search": ["the learned potential PET-MAD, with D3's dispersion, relaxed 30 placings of 3 pairs of endings, and has a work of separation of 2.86 J/m² for this one", "SrNbO₃ ends, before relaxing and in one cell of its face, in Nb₄O₄, O₄ at 0.4 Å, Sr₄O₄ at 2.2 Å"], "other_endings": ["in the same DFT with SrNbO₃ ending in Sr₄O₄, Nb₄O₄ at 2.0 Å, O₄ at 2.2 Å, which ranks 1.24 J/m² behind: contact potential +2.75 eV and work of separation 1.72 J/m², with a bare work function of 2.19 eV for SrNbO₃ and W–Sr nearest across (its joined cell's furthest atom, of Sr, moved 0.45 Å)"], "bonding": "shortest distance across 2.12 Å (W–O, the film's atom first); contacts within 1.17 times their covalent radii and 0.7 Å of both atoms' shortest: W–O 6.2 per nm² at 2.12–2.28 Å, W–Nb 7.7 per nm² at 2.51–2.92 Å", "structure": {"cell_A": [[8.033, 0.0, 0.0], [0.0, 8.051, 0.0], [0.0, 0.0, 38.4]], "symbols": "Sr Sr O O O O Sr Sr O O O O Nb Nb Nb Nb O O O O Sr Sr O O O O Sr Sr O O O O Nb Nb Nb Nb O O O O Sr Sr O O O O Sr Sr O O O O Nb Nb Nb Nb O O O O W W W W W W W W W W W W W W W W W W W W W W W W W W W W W W W W W W W W W W W W W W W W W W W W W W W W W W", "substrate_atoms": 60, "positions_from_the_learned_potential_A": [[1.96, 6.04, 7.48], [5.65, 6.03, 7.52], [3.76, 4.31, 7.43], [0.25, 3.73, 7.45], [0.26, 0.29, 7.45], [3.77, 7.75, 7.43], [6.35, 2.01, 7.63], [2.1, 2.01, 7.57], [6.04, 4.15, 9.19], [6.04, 7.93, 9.19], [4.14, 2.01, 9.19], [0.16, 6.04, 9.26], [0.02, 8.04, 9.4], [4.03, 0.01, 9.4], [4.03, 4.01, 9.4], [0.02, 4.03, 9.4], [7.88, 2.01, 9.65], [3.96, 6.04, 9.64], [2.02, 3.89, 9.65], [2.02, 0.13, 9.65], [5.98, 6.04, 11.42], [1.94, 6.04, 11.41], [7.84, 4.2, 11.42], [4.23, 3.85, 11.41], [4.23, 0.17, 11.41], [7.84, 7.88, 11.42], [2.07, 2.01, 11.5], [6.09, 2.01, 11.54], [2.02, 4.07, 13.09], [2.02, 8.0, 13.09], [0.04, 2.02, 13.16], [4.1, 6.04, 13.13], [4.0, 8.03, 13.47], [0.03, 8.05, 13.48], [0.02, 4.03, 13.47], [4.01, 4.04, 13.47], [3.94, 2.01, 13.56], [8.02, 6.04, 13.57], [6.03, 3.97, 13.58], [6.03, 0.05, 13.58], [1.95, 6.05, 15.72], [5.91, 6.04, 15.55], [3.72, 4.31, 15.31], [0.33, 3.81, 15.33], [0.34, 0.28, 15.32], [3.73, 7.76, 15.33], [6.12, 1.97, 15.54], [2.05, 2.03, 15.63], [6.05, 3.98, 16.87], [6.03, 0.01, 16.95], [4.02, 1.98, 16.94], [7.93, 6.07, 16.99], [7.9, 7.96, 17.76], [4.11, 0.02, 17.72], [4.15, 3.89, 17.66], [7.95, 4.09, 17.63], [7.93, 2.01, 17.7], [4.35, 5.99, 17.7], [2.04, 4.11, 17.67], [2.01, 7.75, 17.79], [0.76, 0.64, 30.97], [7.45, 7.8, 28.84], [0.76, 0.64, 26.63], [7.46, 7.79, 24.42], [0.8, 0.67, 22.21], [7.41, 7.75, 20.2], [0.76, 3.32, 30.97], [7.45, 2.43, 28.84], [0.76, 3.32, 26.63], [7.46, 2.43, 24.41], [0.75, 3.35, 22.15], [7.48, 2.4, 19.86], [3.44, 2.43, 30.97], [2.1, 1.54, 28.84], [3.43, 2.43, 26.63], [2.1, 1.54, 24.41], [3.42, 2.45, 22.2], [2.2, 1.56, 20.09], [6.12, 1.54, 30.97], [4.78, 0.64, 28.84], [6.11, 1.53, 26.63], [4.77, 0.65, 24.42], [6.14, 1.54, 22.26], [4.81, 0.65, 20.1], [0.76, 6.01, 30.97], [7.45, 5.11, 28.84], [0.76, 6.01, 26.63], [7.46, 5.11, 24.41], [0.79, 6.0, 22.19], [7.42, 5.11, 20.03], [3.44, 5.11, 30.97], [2.1, 4.22, 28.84], [3.43, 5.11, 26.63], [2.1, 4.22, 24.4], [3.42, 5.12, 22.11], [2.06, 4.25, 19.82], [6.12, 4.22, 30.97], [4.78, 3.32, 28.84], [6.11, 4.22, 26.63], [4.77, 3.33, 24.41], [6.13, 4.22, 22.21], [4.86, 3.32, 20.07], [3.44, 7.8, 30.97], [2.1, 6.9, 28.84], [3.43, 7.8, 26.63], [2.1, 6.89, 24.4], [3.43, 7.76, 22.18], [2.04, 7.0, 19.88], [6.12, 6.9, 30.97], [4.78, 6.01, 28.84], [6.11, 6.9, 26.63], [4.76, 6.01, 24.41], [6.06, 6.88, 22.26], [4.73, 5.98, 19.81]], "relaxed_positions_A": [[1.96, 6.04, 7.48], [5.65, 6.03, 7.52], [3.76, 4.31, 7.43], [0.25, 3.73, 7.45], [0.26, 0.29, 7.45], [3.77, 7.75, 7.43], [6.35, 2.01, 7.63], [2.1, 2.01, 7.57], [6.04, 4.15, 9.19], [6.04, 7.93, 9.19], [4.14, 2.01, 9.19], [0.16, 6.04, 9.26], [0.02, 8.04, 9.4], [4.03, 0.01, 9.4], [4.03, 4.01, 9.4], [0.02, 4.03, 9.4], [7.88, 2.01, 9.65], [3.96, 6.04, 9.64], [2.02, 3.89, 9.65], [2.02, 0.13, 9.65], [5.98, 6.04, 11.42], [1.94, 6.04, 11.41], [7.84, 4.2, 11.42], [4.23, 3.85, 11.41], [4.23, 0.17, 11.41], [7.84, 7.88, 11.42], [2.07, 2.01, 11.5], [6.09, 2.01, 11.54], [2.02, 4.06, 13.06], [2.02, 8.0, 13.06], [0.02, 2.02, 13.15], [4.09, 6.03, 13.12], [4.0, 8.03, 13.48], [0.04, 8.05, 13.5], [0.03, 4.02, 13.5], [4.0, 4.04, 13.48], [3.95, 2.01, 13.58], [8.03, 6.04, 13.59], [6.04, 3.98, 13.6], [6.04, 0.04, 13.59], [1.95, 6.05, 15.74], [5.93, 6.04, 15.54], [3.69, 4.29, 15.32], [0.37, 3.82, 15.34], [0.36, 0.29, 15.31], [3.72, 7.78, 15.32], [6.11, 1.96, 15.54], [2.08, 2.04, 15.64], [6.05, 3.98, 16.91], [6.04, -0.0, 16.99], [4.01, 1.98, 17.03], [7.95, 6.06, 17.0], [7.9, 7.93, 17.8], [4.13, 0.04, 17.79], [4.18, 3.91, 17.73], [7.93, 4.1, 17.71], [7.92, 2.0, 17.82], [4.33, 6.01, 17.82], [2.04, 4.1, 17.79], [2.02, 7.77, 17.87], [0.72, 0.61, 31.05], [7.42, 7.77, 28.92], [0.72, 0.61, 26.71], [7.41, 7.76, 24.5], [0.75, 0.63, 22.29], [7.36, 7.73, 20.25], [0.72, 3.29, 31.05], [7.42, 2.4, 28.92], [0.72, 3.29, 26.71], [7.42, 2.4, 24.49], [0.71, 3.32, 22.24], [7.41, 2.34, 19.98], [3.4, 2.4, 31.05], [2.06, 1.51, 28.92], [3.4, 2.4, 26.71], [2.06, 1.51, 24.49], [3.37, 2.41, 22.27], [2.1, 1.51, 20.16], [6.08, 1.51, 31.05], [4.74, 0.61, 28.92], [6.07, 1.5, 26.71], [4.73, 0.62, 24.5], [6.1, 1.52, 22.34], [4.77, 0.62, 20.19], [0.72, 5.98, 31.05], [7.42, 5.08, 28.92], [0.72, 5.98, 26.71], [7.42, 5.08, 24.5], [0.74, 5.97, 22.27], [7.4, 5.08, 20.09], [3.4, 5.08, 31.05], [2.06, 4.19, 28.92], [3.4, 5.08, 26.71], [2.06, 4.19, 24.49], [3.39, 5.08, 22.22], [2.03, 4.21, 19.91], [6.08, 4.19, 31.05], [4.74, 3.29, 28.92], [6.07, 4.19, 26.71], [4.73, 3.3, 24.5], [6.08, 4.19, 22.3], [4.79, 3.3, 20.14], [3.4, 7.77, 31.05], [2.06, 6.87, 28.92], [3.4, 7.77, 26.71], [2.05, 6.87, 24.49], [3.38, 7.73, 22.27], [2.03, 6.93, 19.98], [6.08, 6.87, 31.05], [4.74, 5.98, 28.92], [6.07, 6.87, 26.71], [4.72, 5.97, 24.49], [6.03, 6.85, 22.34], [4.73, 5.97, 19.93]], "largest_force_eV_per_A": 0.045}, "run_times": ["structure search with the learned potential PET-MAD and D3 (114 atoms): 208 s on 16 vCPUs (Intel Xeon).", "r²SCAN+rVV10 relaxation of a slab in our DFT code, 3 runs (60 to 114 atoms): 224 to 2,797 s each on 16 vCPUs (Intel Xeon).", "r²SCAN+rVV10 single point of a slab in our DFT code, 3 runs (60 to 114 atoms): 152 to 1,058 s each on 16 vCPUs (Intel Xeon).", "r²SCAN+rVV10 relaxation of a slab in our DFT code, 2 runs (54 to 114 atoms): 53 to 199 s each on 16 vCPUs (Intel Xeon).", "r²SCAN+rVV10 single point of a slab in our DFT code, 2 runs (54 to 114 atoms): 65 to 247 s each on 16 vCPUs (Intel Xeon)."]}